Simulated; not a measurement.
{"material": "amorphous Ta₃₃Ti₂₈Te₃₉ oxide", "family": "optical oxide films and glasses", "design": {"base": "Ta", "second": "Ti", "second_percent": 28, "third": "Te", "third_percent": 39, "fourth": null, "fourth_percent": 0}, "nominal_atomic_percent": {"O": 68.4, "Ta": 10.43, "Te": 12.32, "Ti": 8.85}, "method": "One cell of this glass, which learned potentials quenched from the melt and DFT then relaxed. One cell's values scatter about the glass's. Springs kept the hot anions from pairing. So fast a quench leaves more disorder than a real glass has, and the composition may really crystallise or unmix. VASP then calculated the cells in r²SCAN+rVV10 at one k-point, without spin. A cell counts as relaxed if no force is over 0.15 eV/Å. A learned potential proposes how the ions follow a strain or a field, and directions in which it slides are pinned. That can leave one cell's modulus a fifth too high. The moduli are Voigt's averages, an upper bound. Neighbours are counted within 1.32 times the cation's usual distance to its three nearest anions, and their means are over the cations. The mean bond length averages each kind of bond's median. The formation energy is from the elements' crystals and molecules, whose runs had their own cutoff and k-meshes, with no correction. The electrons' responses are plain r²SCAN's. The spectrum is of independent electrons on a finer mesh, with the empty bands raised by HSE06's shift. Tauc's line is fitted where α is 30,000 to 200,000 per cm, and no gap is given where it ends well below the cells' lowest transitions. The index is at 633 nm, from ε∞ in a finite field, with that spectrum's dispersion.", "check_against_measurements": {"summary": "Against measurements on dense films and bulk glasses of oxides and oxynitrides, this method's mean error, and its root-mean-square error in a change, were: density 1% low and 5% (45 cases); Young's modulus 18% low and 21% (29 cases); index 1% high and 3% (34 cases); dielectric constant κ 3% low and 37% (76 cases); Tauc gap 13% low and 23% (31 cases, and 1 with no value). Over amorphous materials of all sorts, they were 1% high and 2% for 50 bond lengths, and 1% high and 13% for 53 coordination numbers. No formation energy or thermal conductivity was compared.", "properties": {"density": {"bar": "met", "least_change_taken_as_resolved": "12%"}, "Young's modulus": {"bar": "missed, with an error in a change of 21% (23% among films), against a bar of 11% and 64% for predicting no change", "least_change_taken_as_resolved": "26%"}, "refractive index": {"bar": "missed, with an error in a change of 4.1% among films, against a bar of 3.5% and 19% for predicting no change", "least_change_taken_as_resolved": "7%"}, "dielectric constant κ": {"bar": "missed, with an error in a change of 37% (45% among films), against a bar of 15% and 90% for predicting no change", "least_change_taken_as_resolved": "57%"}, "Tauc gap": {"bar": "missed, with an error in a change of 23%, against a bar of 9% and 39% for predicting no change", "least_change_taken_as_resolved": "26%"}, "mean bond length": {"bar": "missed, with an error in a change of 2.7% among films, against a bar of 2% and 22% for predicting no change", "least_change_taken_as_resolved": "4%"}, "mean coordination number": {"bar": "missed, with an error in a change of 13% (15% among films), against a bar of 10% and 69% for predicting no change", "least_change_taken_as_resolved": "17%"}}}, "atoms_in_the_cell": {"O": 67, "Ta": 10, "Te": 13, "Ti": 8}, "density_g_per_cm3": 5.672, "youngs_modulus_gpa": 55.866, "mean_coordination": 4.839, "mean_bond_length_angstrom": 1.947, "formation_energy_ev_per_atom": -2.294, "static_dielectric_constant": 23.276, "refractive_index": 2.155, "tauc_gap_ev": 4.004, "bulk_modulus_gpa": 37.961, "shear_modulus_gpa": 22.262, "electronic_dielectric_constant": 4.399, "hse06_gap_between_levels_at_gamma_ev": 3.75, "failures": [], "structure_from_the_learned_potential": {"cubic_cell_side_angstrom": 11.332, "positions_angstrom": {"O": [[5.318, 9.221, 0.179], [3.796, 1.187, 5.324], [10.45, 2.903, 6.346], [2.28, 2.166, 7.503], [9.359, 0.163, 0.615], [1.137, 10.117, 9.046], [9.098, 3.083, 1.605], [7.513, 1.016, 2.911], [5.315, 9.918, 8.447], [4.836, 3.222, 6.688], [0.408, 7.592, 7.463], [4.557, 1.506, 2.573], [1.929, 6.091, 9.034], [9.184, 3.341, 4.224], [5.824, 5.544, 3.866], [7.936, 7.855, 11.221], [9.052, 4.251, 7.974], [10.212, 9.074, 0.935], [7.913, 5.317, 2.046], [7.258, 10.559, 10.661], [9.43, 2.044, 9.762], [6.288, 7.749, 2.21], [2.662, 10.86, 7.262], [7.26, 3.744, 6.209], [3.873, 9.019, 5.731], [10.632, 9.999, 3.345], [9.347, 0.626, 4.756], [7.159, 2.122, 0.133], [2.798, 3.783, 2.2], [5.473, 10.376, 3.79], [3.354, 10.881, 0.407], [10.796, 1.09, 2.625], [8.541, 1.592, 7.311], [3.624, 5.526, 11.184], [8.655, 8.074, 3.208], [6.35, 5.001, 10.941], [0.067, 7.383, 3.517], [10.704, 5.471, 6.221], [5.73, 3.808, 1.625], [3.868, 4.117, 4.572], [7.015, 0.897, 9.006], [6.436, 7.972, 5.015], [8.445, 5.862, 4.833], [6.59, 0.903, 5.747], [0.021, 4.159, 2.489], [10.217, 6.476, 1.148], [0.235, 4.059, 8.551], [5.264, 5.851, 6.519], [1.81, 6.744, 1.58], [6.512, 3.538, 8.799], [5.952, 2.878, 4.138], [1.314, 9.464, 1.64], [0.411, 7.633, 10.904], [5.273, 6.593, 9.12], [9.818, 9.125, 9.448], [4.834, 1.121, 7.989], [10.354, 10.325, 6.863], [3.027, 2.141, 10.98], [0.583, 4.864, 11.268], [2.922, 8.146, 10.803], [1.576, 2.951, 4.566], [2.144, 4.756, 6.556], [8.905, 4.492, 10.927], [7.728, 6.851, 7.564], [0.178, 1.094, 8.379], [9.83, 6.483, 9.492], [0.787, 0.446, 0.311]], "Ta": [[11.132, 9.221, 8.154], [10.383, 2.633, 8.184], [7.385, 6.484, 3.334], [6.476, 2.285, 7.522], [5.94, 0.989, 3.842], [2.995, 2.871, 5.938], [0.814, 5.566, 7.504], [9.162, 4.34, 5.8], [1.842, 6.281, 10.898], [10.879, 10.865, 1.505]], "Te": [[3.348, 9.046, 1.01], [4.858, 8.57, 4.195], [8.256, 5.455, 9.276], [2.436, 1.19, 1.063], [5.94, 7.363, 7.405], [8.564, 11.313, 6.249], [7.061, 9.124, 1.003], [4.823, 4.863, 9.863], [1.973, 0.616, 8.761], [10.109, 8.495, 4.314], [1.583, 4.534, 3.454], [5.577, 11.171, 9.83], [4.453, 10.997, 6.634]], "Ti": [[9.237, 1.944, 3.063], [0.363, 7.806, 1.665], [10.381, 4.708, 0.936], [5.641, 4.463, 5.375], [7.402, 3.863, 0.803], [4.578, 3.369, 2.82], [9.82, 7.856, 10.834], [8.275, 1.009, 10.672]]}}, "structure_relaxed_by_dft": {"cubic_cell_side_angstrom": 11.296, "positions_angstrom": {"O": [[5.28, 9.252, 0.187], [3.856, 1.209, 5.295], [10.438, 2.926, 6.289], [2.293, 2.186, 7.5], [9.322, 0.127, 0.64], [1.153, 10.098, 9.017], [9.063, 3.026, 1.601], [7.411, 1.016, 2.92], [5.163, 9.927, 8.484], [4.83, 3.259, 6.683], [0.422, 7.602, 7.415], [4.475, 1.579, 2.588], [1.952, 6.089, 8.994], [9.091, 3.324, 4.212], [5.74, 5.469, 3.739], [7.892, 7.831, 11.156], [9.032, 4.221, 7.955], [10.158, 9.02, 0.944], [7.898, 5.289, 1.998], [7.23, 10.488, 10.576], [9.466, 1.975, 9.712], [6.222, 7.709, 2.132], [2.646, 10.855, 7.206], [7.218, 3.765, 6.214], [3.95, 8.908, 5.84], [10.558, 9.922, 3.379], [9.245, 0.591, 4.749], [7.161, 2.055, 0.049], [2.81, 3.882, 2.209], [5.364, 10.346, 3.816], [3.331, 10.897, 0.436], [10.731, 1.068, 2.66], [8.538, 1.622, 7.255], [3.685, 5.574, 11.173], [8.614, 8.008, 3.145], [6.375, 4.997, 10.944], [0.02, 7.319, 3.499], [10.642, 5.501, 6.189], [5.777, 3.694, 1.585], [3.842, 4.147, 4.592], [7.013, 0.846, 8.908], [6.428, 7.939, 4.897], [8.357, 5.834, 4.789], [6.556, 0.916, 5.762], [0.039, 4.132, 2.496], [10.187, 6.432, 1.122], [0.256, 4.048, 8.521], [5.219, 5.939, 6.414], [1.845, 6.758, 1.582], [6.507, 3.521, 8.819], [5.912, 2.897, 4.154], [1.276, 9.458, 1.668], [0.425, 7.607, 10.881], [5.296, 6.482, 9.048], [9.79, 9.106, 9.431], [4.814, 1.137, 7.983], [10.275, 10.283, 6.822], [2.959, 2.176, 10.962], [0.642, 4.864, 11.232], [2.915, 8.18, 10.77], [1.597, 2.93, 4.523], [2.12, 4.757, 6.513], [8.937, 4.419, 10.863], [7.731, 6.726, 7.484], [0.208, 1.059, 8.258], [9.833, 6.45, 9.441], [0.765, 0.465, 0.353]], "Ta": [[11.098, 9.216, 8.123], [10.378, 2.616, 8.128], [7.315, 6.449, 3.272], [6.459, 2.295, 7.5], [5.822, 1.004, 3.862], [3.003, 2.844, 5.91], [0.81, 5.571, 7.479], [9.118, 4.347, 5.792], [1.892, 6.292, 10.856], [10.855, 10.802, 1.556]], "Te": [[3.372, 9.064, 1.007], [4.796, 8.529, 4.212], [8.265, 5.419, 9.269], [2.397, 1.229, 1.092], [5.977, 7.323, 7.415], [8.486, 11.269, 6.261], [7.036, 9.085, 0.987], [4.856, 4.794, 9.898], [1.981, 0.623, 8.719], [10.025, 8.403, 4.308], [1.575, 4.546, 3.483], [5.568, 11.207, 9.825], [4.468, 10.909, 6.695]], "Ti": [[9.155, 1.892, 3.101], [0.374, 7.775, 1.667], [10.397, 4.675, 0.922], [5.616, 4.49, 5.357], [7.447, 3.778, 0.805], [4.586, 3.458, 2.812], [9.797, 7.83, 10.805], [8.31, 0.938, 10.613]]}}, "run_times": ["melt and quench on the learned potential PET-MAD-S 1.6 (with VASP's single points, to correct its pressure), 6 runs (98 to 102 atoms): 5,882 to 12,008 s each on 4 vCPUs (AMD EPYC).", "r²SCAN+rVV10 relaxation in VASP, 6 runs (98 to 102 atoms): 475 to 2,236 s each on 16 vCPUs (AMD EPYC, Intel Xeon).", "r²SCAN response to a field in VASP, 4 runs (98 atoms): 1,284 to 3,488 s each on 16 vCPUs (AMD EPYC, Intel Xeon).", "r²SCAN+rVV10 force constants in VASP, 4 runs (98 atoms): 560 to 815 s each on 16 vCPUs (AMD EPYC).", "r²SCAN+rVV10 elastic constants in VASP, 6 runs (98 to 102 atoms): 814 to 1,244 s each on 16 vCPUs (AMD EPYC, Intel Xeon).", "HSE06 levels in VASP, 4 runs (98 atoms): 233 to 327 s each on 16 vCPUs (AMD EPYC, Intel Xeon).", "r²SCAN optical spectrum in VASP, 4 runs (98 atoms): 548 to 748 s each on 16 vCPUs (AMD EPYC, Intel Xeon)."]}